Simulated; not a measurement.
{"material": "amorphous Si₆₁La₃₂Al₇ oxide", "family": "silicate, aluminate and oxynitride glasses", "design": {"Al": 7, "Mg": 0, "Sr": 0, "La": 32, "Y": 0, "Sc": 0, "Ta": 0, "Ti": 0, "nitrogen": 0}, "nominal_atomic_percent": {"Si": 21.75, "La": 11.41, "Al": 2.5, "O": 64.35}, "method": "A learned potential (a NEP fitted to r²SCAN) cooled 16 melts of about 401 atoms from 3810 K at 7 K/ps in LAMMPS. Anions were kept from pairing in the melts, and any percentage of N in the name is of the anions. The densities and neighbours are the potential's, at 300 K, over the 16 that stayed amorphous. The mean coordination counts the anions around a cation, which lie within 2.4 Å of Al, 3.2 Å of La and 2.1 Å of Si. The neighbours are counted in the same way. The rest are means over small cells, which the potential quenched faster. r²SCAN in the DFT code relaxed the atoms without spin, in a cell whose volume the potential had set, and HSE06 was run on the result. A gap lies between a cell's highest filled and lowest empty levels at Γ, so tail and defect states count. The formation energy is from the elements' crystals and O₂ and N₂ molecules, with no correction. The quench is many orders of magnitude faster than any real melt's, and the glass has no hydrogen or pores, so a deposited film may be denser or lighter. This composition may crystallise or unmix when it is really melted.", "check_against_measurements": {"summary": "This method's density was compared with 56 measurements on bulk silicate, aluminate and oxynitride glasses, of which 23 were new after the potential's last refit. It was 4% low on average and 11% low at worst, in the only glass with Ta, and a change between two glasses was off by 3.7% (root mean square). Only one glass had Ti, and every one with nitrogen also had Mg, Sr, Sc, Y or La. The number density is the same quantity over the known mean mass, so it has the same errors. No deposited film was compared, and nor was any gap, formation energy or coordination number.", "properties": {"density": {"bar": "met", "least_change_taken_as_resolved": "8%"}, "number density": {"bar": "met", "least_change_taken_as_resolved": "8%"}}}, "density_g_per_cm3": {"mean": 3.711, "standard_error": 0.011}, "atoms_per_nm3": {"mean": 67.875, "standard_error": 0.183}, "mean_coordination": {"mean": 5.0, "standard_error": 0.015}, "formation_energy_ev_per_atom": {"mean": -3.212, "standard_error": 0.012}, "r2scan_gap_ev": {"mean": 4.6, "standard_error": 0.097}, "hse06_gap_ev": {"mean": 5.897, "standard_error": 0.093}, "each_glass_density_g_per_cm3": [3.741, 3.717, 3.672, 3.703, 3.716, 3.723, 3.702, 3.634, 3.716, 3.648, 3.771, 3.743, 3.761, 3.796, 3.669, 3.663], "neighbours": {"Al": {"O": {"number": 4.119, "distance_angstrom": 1.774}}, "La": {"O": {"number": 7.093, "distance_angstrom": 2.577}}, "Si": {"O": {"number": 4.004, "distance_angstrom": 1.632}}}, "small_cells": {"asked": 6, "relaxed": 6, "with_hse06": 6, "whose_relaxation_ended_early": 0, "with_crystalline_order": 0}, "run_times": ["a learned potential's quench at 7 K/ps in LAMMPS, 4 melts to a run, 4 runs (401 atoms): 3,905 to 4,040 s each on 4 vCPUs (AMD EPYC).", "a learned potential's quench of 6 small cells in LAMMPS (81 atoms): 223 s on 4 vCPUs (AMD EPYC).", "r²SCAN relaxation, 6 runs (79 to 84 atoms): 51 to 124 s each on 16 vCPUs (AMD EPYC, Intel Xeon).", "r²SCAN single point, 6 runs (79 to 84 atoms): 5 to 14 s each on 16 vCPUs (AMD EPYC, Intel Xeon).", "HSE06 single point, 6 runs (79 to 84 atoms): 13 to 23 s each on 16 vCPUs (AMD EPYC)."]}